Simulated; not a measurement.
{"formula": "Lu3RuO7", "space_group": "Amm2", "property": "band gap and magnetic moments under pressure", "method": {"name": "r²SCAN, from cells of slightly less and more volume with the shape and atoms relaxed, at 0 K", "program": "dft", "known_error": "In our tests of r²SCAN on nine mostly stiff crystals without moments, the gap's dE/d ln V was on average 1.0 eV from the measured one and its dE/dP 7 meV per GPa, though a soft crystal's error per GPa can be many times that, and those tests say nothing of a magnet's slopes."}, "notes": ["The remaining notes are on the crystal's structure and ground state.", "r²SCAN can choose the wrong magnetic order, or give one to a crystal that really has none."], "caution": "Some of these results are doubtful; see the notes after them.", "structure": {"cell": {"a": 7.199, "b": 10.224, "c": 7.316}, "sites": [["Lu", "4c", 0.2469, 0, 0], ["Lu", "4d", 0, 0.2225, 0.3291], ["Lu", "4e", 0.5, 0.2314, 0.752], ["Ru", "4c", 0.2514, 0, 0.5438], ["O", "2a", 0, 0, 0.4568], ["O", "2b", 0.5, 0, 0.6416], ["O", "4d", 0, 0.1356, 0.0605], ["O", "4e", 0.5, 0.1334, 0.0199], ["O", "8f", 0.2132, 0.1288, 0.7417], ["O", "8f", 0.2904, 0.1333, 0.3675]], "relaxed_in": "r²SCAN", "starting_structure": "a guess, made by putting other elements into another crystal's structure, and relaxing or resizing it with learned potentials"}, "values": {"gap_slope_with_pressure_meV_per_GPa": -3.5, "gap_slope_with_log_volume_eV": 0.49, "least_direct_gap_slope_with_log_volume_eV": 0.46, "log_moment_slope_with_log_volume": 0.03, "hydrostatic_bulk_modulus_GPa": 141}, "ground_state": {"method": "r²SCAN", "program": "dft", "energy_above_hull_meV_per_atom": 0, "band_gap_eV": 1.18, "magnetic_order": "antiferromagnetic"}, "notes_on_the_results": {"notes": ["With 2% less and more volume (steps of 0.02 in ln V), and the shape and atoms relaxed, in the same magnetic order, the pressure changes by +2.91 and −2.75 GPa, which is a bulk modulus of 141 GPa. Each 1% of volume changes a by 0.22%, b by 0.17% and c by 0.61%.", "The r²SCAN gap changes by −11 meV when squeezed and by +9 meV when stretched, so dE/d ln V is 0.49 eV and dE/dP is −3.5 meV per GPa.", "The least direct gap changes by −10 meV when squeezed and by +8 meV when stretched, so its dE/d ln V is 0.46 eV and its dE/dP is −3.3 meV per GPa.", "The integral of the spin density's size, which is 0.27 μB per atom, changes by −0.09% when squeezed and by +0.04% when stretched, so d ln m/d ln V is 0.03.", "A slope of under 1 eV in the volume is within the method's error, so even its sign is unsure.", "The remaining notes are on the crystal's structure and ground state.", "The crystal's relaxation began in space group Cmcm with 22 atoms in the primitive cell, and didn't keep that symmetry.", "The pattern of the opposed spins is in doubt, since the order that was lowest in rougher runs seems to lack a change of structure by which the ground state gained.", "Without a U, the gap in r²SCAN of a compound with moments on an open d shell can be several times too narrow.", "The ground state leaves out spin–orbit coupling, which is strong on Ru, and can change or remove the moments, and with them the order and any gap."]}, "run_times": {"this_property": ["r²SCAN relaxation in a fixed cell, 7 runs (44 atoms, 81 k-points, spin-polarised): from 2.0 min (2 steps) to 4.9 min (6 steps) on 16 vCPUs (AMD EPYC), summing to 24 min.", "r²SCAN single point with band energies, 3 runs (44 atoms, 81 k-points, bands at 42 k-points, spin-polarised): 1.8 to 2.9 min each on 16 vCPUs (AMD EPYC), summing to 6.7 min.", "Together these used 8.2 vCPU-hours."]}}